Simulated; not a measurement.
{"formula": "BaPt2Ga5", "space_group": "Immm", "property": "electric field gradients and quadrupole couplings", "method": {"name": "r²SCAN", "program": "dft", "known_error": "These runs use's own PAW data, which differ from the ground state's."}, "notes": ["The gradients are for atoms at rest. Vzz is the tensor's principal value of largest size. A coupling is the size of eQVzz/h, for the isotope's tabulated quadrupole moment Q (Stone, IAEA, INDC(NDS)-0833, 2021). A site's number counts its element's sites in the structure's order.", "Spin–orbit coupling is left out, which can move the gradients at and beside Pt. In our tests it moved some heavy elements' by next to nothing, and Bi's in Bi₂Se₃ by over half.", "We haven't compared a gradient at Pt with measurement, so the known error doesn't cover it."], "caution": "Some of these results are doubtful; see the notes after them.", "structure": {"cell": {"a": 4.239, "b": 7.229, "c": 10.403}, "sites": [["Ba", "2a", 0, 0, 0], ["Pt", "4j", 0.5, 0, 0.2706], ["Ga", "2d", 0.5, 0, 0.5], ["Ga", "8l", 0, 0.1921, 0.344]], "relaxed_in": "r²SCAN", "starting_structure": "a calculated one from the Alexandria database"}, "values": {"sites": {"Ba": {"Vzz_1e21_V_per_m2": 10.2, "asymmetry": 0.28, "isotope": "137Ba", "quadrupole_coupling_size_MHz": 58.2, "highest_NQR_line_MHz": 29.5}, "Pt": {"Vzz_1e21_V_per_m2": 2.3, "asymmetry": 0.17, "Vzz_axis": "along a"}, "Ga1": {"Vzz_1e21_V_per_m2": -17.3, "asymmetry": 0.12, "isotope": "69Ga", "quadrupole_coupling_size_MHz": 71.7, "highest_NQR_line_MHz": 35.9}, "Ga2": {"Vzz_1e21_V_per_m2": -5.6, "asymmetry": 0.97, "isotope": "69Ga", "quadrupole_coupling_size_MHz": 23.2, "highest_NQR_line_MHz": 13.3}}}, "ground_state": {"method": "r²SCAN", "program": "dft", "energy_above_hull_meV_per_atom": 3, "magnetic_order": "none"}, "notes_on_the_results": {"notes": ["At Pt, a coarser mesh of k-points changes the gradient by 23%.", "By Löwdin's projections in the DFT code, Pt's d orbitals hold 8.97 electrons, and dxy + dx²−y² − (dxz + dyz)/2 − dz² is −0.04, with z along the axis of Vzz. These counts move charge from anions to cations, so they compare only between sites with like neighbours, and to about 0.03 electron. A positive imbalance makes Vzz more positive, but uneven p orbitals, which aren't counted, often outweigh it.", "The gradient at Pt is what is left of large parts that cancel.", "At Ba, Ga1 and Ga2, a coarser mesh of k-points may change the gradient by up to a quarter, or by 0.04 × 10²¹ V/m² where it is small.", "Where the asymmetry is near 1, Vzz's sign and axis say little."]}, "run_times": {"this_property": ["r²SCAN single point with electric field gradients (8 atoms, 2,560 k-points): 83 s on 4 vCPUs (Intel Xeon).", "r²SCAN single point with electric field gradients on a coarser k-mesh as a check (8 atoms, 1,215 k-points): 68 s on 4 vCPUs (Intel Xeon).", "r²SCAN single point (8 atoms, 576 k-points): 29 s on 4 vCPUs (AMD EPYC).", "Together these used 12 vCPU-minutes."]}}